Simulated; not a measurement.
{"formula": "Y2RhAgGa4", "space_group": "Amm2", "property": "optical response and colour of a metal", "method": {"name": "r²SCAN", "program": "dft", "known_error": "In our tests on 21 metals, its reflectance near 633 nm missed the measured one by 4 percentage points in the median, but by 19 to 28 in copper, TiN and AuAl₂, and in an earlier test by 38 in VN."}, "notes": ["The spectrum is that of independent particles, without local fields or spin–orbit coupling. The free electrons' damping isn't calculated, but taken as 0.1 eV. The transitions between bands are smeared by 0.1 eV, and their lifetimes, which would smooth peaks and dips, are left out.", "A reflectance is a flat surface's at normal incidence, and the colour is that of its mirror reflection in daylight. They and ε are means over polarisations. The film is free-standing and has that mean ε, and the sunlight is AM1.5G. The sphere is far smaller than the wavelength, and a value for a range is a mean over photon energy.", "The lowest plasmon is taken as the first energy at which ε₁ rises through zero with an ε₂ under 2, or under 5 if that zero is sharp. The strongest peak of energy loss can lie far higher. Over 8 eV ε₁ often grazes zero, so the plasmon can be many eV wide, and another zero could have counted. Its energy hasn't been tested against measurement."], "structure": {"cell": {"a": 6.619, "b": 4.407, "c": 10.18}, "sites": [["Y", "2a", 0, 0, 0], ["Y", "2b", 0.5, 0, 0.175], ["Rh", "2a", 0, 0, 0.2872], ["Ag", "2b", 0.5, 0, 0.8833], ["Ga", "4c", 0.1907, 0, 0.7122], ["Ga", "4c", 0.2999, 0, 0.458]], "relaxed_in": "r²SCAN", "starting_structure": "a calculated one from the Open Quantum Materials Database"}, "values": {"unscreened_plasma_energy_of_free_electrons_eV": 3.89, "least_unscreened_plasma_energy_over_polarisations_eV": 3.46, "polarisation_of_plasmon_and_onset": "along b", "lowest_plasmon_eV": 14.13, "interband_onset_eV": null, "reflectance_percent": {"450 nm": 46, "550 nm": 49, "633 nm": 54, "650 nm": 54}, "permittivity_at_633_nm": {"ε1": -0.62, "ε2": 20}, "interband_ε2": {"0.5 eV": 43, "0.75 eV": 30, "1 eV": 31, "1.25 eV": 28, "1.5 eV": 23, "2 eV": 19, "3 eV": 14, "5 eV": 9.1}, "plasmonic_quality_−ε1/ε2_at_633_nm": 0.03, "colour_CIELAB": {"L*": 76, "a*": 3, "b*": 4, "C*": 5}, "sunlight_absorbed_by_an_opaque_piece_percent": 45, "daylight_through_a_10_nm_film_percent": 28, "width_of_hyperbolic_range_eV": 0.0, "absorption_of_a_small_sphere_in_water_um2_per_um3": {"400 to 700 nm": 16, "700 to 1350 nm": 5.6}, "mean_interband_ε2_from_800_to_2500_nm": 30}, "ground_state": {"method": "r²SCAN", "program": "dft", "energy_above_hull_meV_per_atom": 45, "magnetic_order": "none"}, "notes_on_the_results": {"notes": ["The free electrons' plasma energy is 3.89 eV (3.5 along a, 4.4 along b and 3.7 along c). The plasmon is given for light polarised along b, where the crystal conducts best. That polarisation's ε₁ first rises through zero at 1.24 eV, but with an ε₂ of 18 that is too damped to count as a plasmon. The lowest zero that is sharp, or has little loss, is the plasmon at 14.13 eV.", "For light polarised along b, the ε₂ of the transitions between bands is already over 1 at 0.3 eV, the lowest energy that is looked at, so no onset is given. A clear window, in which it stays under 1 just above the plasmon, is looked for only where the plasmon lies under 5 eV.", "At 633 nm, by axis, ε is −4.7 + 23i along a, 1.4 + 17i along b and 1.5 + 20i along c. Depending on the polarisation, it reflects 60% along a, 49% along b and 52% along c, a contrast of 11 points.", "The absorption of a small sphere of it in water has no strong, clear peak between 0.5 and 5 eV, but rises to 60 μm² per μm³ by 5 eV. The sphere's plasmon needs ε₁ near −3.5 and a small ε₂.", "From 2.77 eV to 4.45 eV, ε₁ is negative for one polarisation and positive for another, and that is the widest of several such stretches. But to count as hyperbolic it has to be larger in size than ε₂ in both, and no such range is 0.05 eV wide. Within that stretch it comes nearest at 3.68 eV, where ε is −3.2 + 14i along a, 3.9 + 11i along b and −3.9 + 11i along c."]}, "run_times": {"this_property": ["r²SCAN single point with independent-particle optics (8 atoms, 480 k-points, 240-point k-mesh for the optics, 115 bands, k·p interpolation between the k-points): 1.8 min on 4 vCPUs (AMD EPYC)."]}}